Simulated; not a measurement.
{"property": "XPS core-level shifts at a defect", "host": "wurtzite GaN", "formula": "GaN", "space_group": "P6_3mc", "defect": "Al on a site of Ga next to an interstitial F", "symbol": "Al_Ga–F_i(-1)", "charge": -1, "series": ["Core-level shifts of F in wurtzite GaN", "Core-level shifts of Al in wurtzite GaN", "Core-level shifts of the host's atoms around a guest on a site of Ga next to an interstitial F in wurtzite GaN"], "method": "Every value is calculated by DFT, and not measured, in the plane-wave PAW program VASP 6.6.1. The cell has 156 sites, on a lattice from r²SCAN in our DFT code, with one mean-value k-point, a cutoff of 410 eV, a finer grid for the density than usual and the PAW files Al_GW, F, Ga_d_GW and N. The start is the lowest state of this charge in an earlier search of many sites, shapes and spins, in r²SCAN and HSE06. Its relaxation is in the meta-GGA r²SCAN, as a closed shell. That state's bonds, charges and core levels are used to choose at most three atoms, within 5.5 Å of the defect. On that structure, r²SCAN, the screened hybrid HSE06 and the GGA PBEsol give each one's binding energy as the difference of two total energies (ΔSCF), without and with a whole core hole. Its electron leaves the cell, the valence electrons relax, and the atoms and the other core electrons are held. The hole has no spin, and there is no spin–orbit coupling. Such an energy holds a constant of the PAW file, so only its shift is given, from a reference in the same supercell. Our own code aligns each cell with the perfect one by its far atoms' core levels, and takes out the potential of a charged defect's images, as Kumagai and Oba's point charges (Phys. Rev. B 89, 195205) in the crystal's calculated static permittivity. Bader charges are from critic2, with the smooth valence density summed in the whole density's basins, so they can differ from all-electron ones. The warm-ups start from neutral atoms' density, which in a charged cell draws a harmless warning from VASP's mixer (BRMIX).", "definitions": "A positive shift is to a higher binding energy. It's that between two peaks of one sample, with one Fermi level, in the limit of few defects. A defect that moves the Fermi level also moves all the peaks together, which isn't counted. A charged defect's own potential is counted, with no screening by free carriers or by a nearby defect of the other sign. The initial-state part is from the Kohn–Sham core level in the ground state, and the screening part is the rest, which is negative where the electrons screen the hole better than at the reference. The final state is the one that an SCF with a closed shell reached, and there are no satellites, widths or intensities. Few atoms lie beside a dilute defect, so a shift doesn't show that its peak could be seen. A small v is a vacancy.", "lab_check": "This method missed its lab check, whose mark was a mean miss of 25%. On 36 shifts of a host's atom with one or two known bonds changed, r²SCAN's mean miss was 0.63 eV, or 56% of the measured shifts' mean size (59% in HSE06 and 52% in PBEsol). Of the 34 that were measured at 0.3 eV or more, it gave 33 the right sign and 1 almost no shift, but it gave the smaller shift of Si–H in silicon the wrong sign. All are lines of O, C, Si, Ge or As, so no metal's line was checked, and none was measured at a lone defect in a bulk crystal. They are of the same bond at a surface, at an interface or in a film, where its strain, screening and charge differ. Our shift was too large in 13 of the 14 where our defect was charged (mostly O–H), and too small in 15 of the 22 where it was neutral. On 6 shifts between two forms of a guest, mostly in heavily doped or implanted samples, r²SCAN's mean miss was 2.55 eV (89%), with every sign right. Most of that miss is from two shifts in SiO₂ between forms of opposite charge, which it made about 2.5 times too large.", "known_error": "In our tests in r²SCAN, a cell about twice as large moved 35 shifts at 16 charged defects by a mean 0.02 eV (1.5% of their mean size) and at most 0.08, and 12 shifts at 6 neutral ones by a mean 0.04 eV (6%) and at most 0.15, at a deep defect in silicon. A cutoff of 600 eV with harder PAW files for the light elements moved 20 shifts by a mean 0.01 eV (0.7%). Like atoms' core levels in the perfect cells differ by up to 0.04 eV, and mostly by under 0.01, so a shift of under 0.1 eV means little. Searching 61 defects again, with three times the random moves, found a lower state at 7 of their 183 stable charges (4%).", "notes": ["In our tests on a few gas molecules, the frozen core of this PAW file for Al put two Al 2p shifts a mean 0.15 eV (12%) off all-electron ΔSCF's in PySCF."], "lines": [{"line": "F 1s", "atom": "F1", "which": "the defect's own F", "neighbours_in_r²SCAN": "1 Al at 1.81 Å, 2 Ga at 2.00 to 2.01 Å and 3 N at 2.27 to 2.34 Å", "Bader_charge_in_r²SCAN_e": -0.89, "against": "the line of F_N(+2) in the same crystal", "shift_eV": {"r²SCAN": -3.05, "HSE06": -3.19, "PBEsol": -2.84}, "agreement_between_methods": "The three methods agree on the sign. They span 0.35 eV, or 12% of their mean size.", "parts_in_r²SCAN_eV": {"initial_state": -3.87, "screening": 0.82}, "alignment_and_images_included_in_r²SCAN_eV": -0.95, "reference_sites_in_r²SCAN": [{"neighbours": "4 Ga at 2.19 to 2.28 Å", "Bader_charge_e": -0.83}]}, {"line": "Al 2p", "atom": "Al2", "which": "the defect's own Al", "neighbours_in_r²SCAN": "1 F at 1.81 Å and 4 N at 1.95 to 1.97 Å", "Bader_charge_in_r²SCAN_e": 2.44, "against": "the line of Al_Ga(0) in the same crystal", "shift_eV": {"r²SCAN": -0.25, "HSE06": -0.27, "PBEsol": -0.29}, "agreement_between_methods": "The three methods agree on the sign. They span 0.04 eV, or 15% of their mean size.", "parts_in_r²SCAN_eV": {"initial_state": -0.27, "screening": 0.02}, "alignment_and_images_included_in_r²SCAN_eV": -0.29, "reference_sites_in_r²SCAN": [{"neighbours": "4 N at 1.89 to 1.90 Å", "Bader_charge_e": 2.41}]}, {"line": "N 1s", "atom": "N4", "which": "the N whose bonds the defect changes most, or one of several such, which is on or near a site of its own, 2.0 Å from the nearest part of the defect", "neighbours_in_r²SCAN": "3 Ga at 1.91 to 2.01 Å, 1 Al at 1.96 Å and 1 F at 2.36 Å", "Bader_charge_in_r²SCAN_e": -1.78, "against": "the line of N in the perfect crystal", "shift_eV": {"r²SCAN": -0.89, "HSE06": -0.9, "PBEsol": -0.87}, "agreement_between_methods": "The three methods agree on the sign. They span 0.03 eV, or 3% of their mean size.", "parts_in_r²SCAN_eV": {"initial_state": -1.04, "screening": 0.15}, "alignment_and_images_included_in_r²SCAN_eV": -0.29, "reference_sites_in_r²SCAN": [{"neighbours": "4 Ga at 1.95 Å", "Bader_charge_e": -1.61}]}], "structure_in_r²SCAN": {"shape": "One F lies between the sites, with 1 Al at 1.81 Å, 4 Ga at 2.00 to 2.57 Å and 6 N at 2.27 to 2.44 Å. One Al lies on a 4-fold site of Ga, with 1 F at 1.81 Å and 4 N at 1.95 to 1.97 Å. Those two atoms are 1.81 Å apart.", "largest_force_eV_per_Å": 0.02, "triplet_above_the_closed_shell_at_this_structure_and_k_point_eV": 3.16, "nearest_and_most_shifted_atoms": {"columns": "atom, x, y and z (Å from the defect's middle), Bader charge (e), and initial-state shift (eV; Al 2p, F 1s, Ga 2p and N 1s) from its own site in the perfect crystal, or for one of the defect's own atoms from its reference", "rows": ["F1 0.000 0.835 0.352 -0.89 -3.87", "Al2 0.000 -0.834 -0.352 +2.44 -0.27", "N3 -0.001 -2.673 -0.993 -1.78 -0.54", "N4 1.642 -0.071 -1.088 -1.78 -1.04", "N5 -1.643 -0.071 -1.089 -1.77 -1.03", "N6 0.001 -1.052 1.606 -1.74 -0.95", "Ga7 1.585 1.811 -0.391 +1.68 -0.54", "Ga8 -1.585 1.811 -0.393 +1.68 -0.54", "N9 -1.671 1.868 1.618 -1.58 -0.67", "N10 1.674 1.870 1.619 -1.58 -0.66", "N11 -0.001 2.812 -1.081 -1.61 -0.75", "Ga12 -1.575 -0.017 2.192 +1.61 -0.34", "Ga13 1.576 -0.016 2.192 +1.61 -0.34", "Ga14 0.001 2.730 2.189 +1.61 -0.34", "Ga15 3.197 -0.938 -0.409 +1.61 -0.45", "Ga16 1.605 -0.019 -2.997 +1.61 -0.46", "Ga17 0.001 -2.824 2.234 +1.61 -0.55"]}, "references": {"Al_Ga(0)": "One Al lies on a 4-fold site of Ga, with 4 N at 1.89 to 1.90 Å.", "F_N(+2)": "One F lies on a 4-fold site of N, with 4 Ga at 2.19 to 2.28 Å."}, "primitive_cell_Å": ["3.1839 0.0000 0.0000", "-1.5920 2.7574 0.0000", "0.0000 0.0000 5.1846"], "supercell_matrix": [[3, -1, 1], [-2, -3, 2], [1, -2, -2]], "nearest_image_Å": 12.6}, "run_times": ["r²SCAN relaxation in VASP, with core levels and a triplet's single point, 3 runs (156 to 157 atoms): 1,129 to 1,567 s each on 16 vCPUs (AMD EPYC, Intel Xeon).", "r²SCAN relaxation of the perfect cell in VASP, with core levels (156 atoms): 701 s on 16 vCPUs (AMD EPYC).", "r²SCAN single point in VASP, and its Bader charges in critic2, 4 runs (156 to 157 atoms): 605 to 791 s each on 16 vCPUs (AMD EPYC).", "r²SCAN single points without a core hole and with each, in VASP, from a semilocal warm-up, 4 runs (156 to 157 atoms): 733 to 2,329 s each on 16 vCPUs (AMD EPYC, Intel Xeon).", "HSE06 single point without a core hole, in VASP, from a semilocal warm-up, 4 runs (156 to 157 atoms): 2,394 to 3,532 s each on 16 vCPUs (AMD EPYC).", "HSE06 single point with a core hole, in VASP, from a semilocal warm-up, 6 runs (156 to 157 atoms): 1,786 to 3,754 s each on 16 vCPUs (AMD EPYC, Intel Xeon).", "PBEsol single points without a core hole and with each, in VASP, from a semilocal warm-up, 4 runs (156 to 157 atoms): 486 to 1,233 s each on 16 vCPUs (AMD EPYC, Intel Xeon).", "PBEsol single point without a core hole, in VASP, from a semilocal warm-up (156 atoms): 181 s on 16 vCPUs (Intel Xeon)."]}